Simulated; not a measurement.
{"formula": "La8GaGe2", "space_group": "C2/m", "property": "Bader charges", "method": {"name": "r²SCAN, with Bader's analysis of the density", "program": "our DFT code", "known_error": "In our tests on over 100 crystals, our DFT code's and VASP's mean charges of an element differed by 0.01 e in the median, and by about 0.3 e at most, in perchlorates, where our DFT code's match a calculation with all the electrons."}, "notes": ["Sites are numbered by element in the order of the structure's list, and are given only where an element's atoms differ by 0.05 e or more.", "A Bader charge is not an oxidation state: in a salt it's usually smaller, and in an alloy it also counts how the atoms share the space.", "Our own script averages the atoms' charges, and gives any maximum of the density on a bond between two like atoms of a non-metal or metalloid to those atoms.", "Electrons between the atoms, as in an electride, count as an atom's unless the density has a maximum there."], "caution": "The crystal's structure or ground state is in some doubt; see the notes after the results.", "structure": {"cell": {"a": 18.684, "b": 4.896, "c": 7.916, "beta": 111}, "sites": [["La", "4i", 0.0852, 0, 0.4566], ["La", "4i", 0.1658, 0, 0.9645], ["La", "4i", 0.2935, 0, 0.6801], ["La", "4i", 0.4866, 0, 0.2351], ["Ga", "2a", 0, 0, 0], ["Ge", "4i", 0.3248, 0, 0.3053]], "relaxed_in": "r²SCAN", "starting_structure": "a calculated one from the Alexandria database"}, "values": {"mean_charges_e": {"La": 0.69, "Ga": -1.77, "Ge": -1.89}, "charges_of_unlike_sites_e": {"La1": 0.42, "La2": 0.92, "La3": 0.74, "La4": 0.7}, "mean_basin_volumes_Å3": {"La": 29.5, "Ga": 35.1, "Ge": 33.3}}, "ground_state": {"method": "r²SCAN", "program": "our DFT code", "energy_above_hull_meV_per_atom": 86, "magnetic_order": "ferromagnetic"}, "notes_on_the_results": {"notes": ["The remaining notes are on the crystal's structure and ground state.", "DFT often gives a metal weak moments that the real one lacks, so this one's may not be real."]}, "run_times": {"this_property": ["Our DFT code, r²SCAN single point with Bader charges, 2 runs (11 atoms, 300 k-points, spin-polarised): 72 s to 3.1 min each on 16 vCPUs (AMD EPYC)."]}}